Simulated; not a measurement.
{"formula": "KPbMnCl6", "space_group": "C2/c", "property": "magnetic ground state among collinear orders", "method": {"name": "r²SCAN+U+rVV10 (U = 1.7 eV on Mn)", "program": "dft", "known_error": "On oxides and halides with a U in our tests, it told rightly whether a magnet has a net moment or is an antiferromagnet in 158 of 184, missed measured ordered moments by 0.3 μB on average, and gave an order to 10 of 11 that really have none. Its competing phases and elements may have used any of our builds. Put on one zero, their energies agreed within 0.13 meV per atom in nine of ten, but about one magnetic run in fifty ended in another state."}, "notes": ["The moments are spins alone, and a site's is that within a sphere whose radius is about 0.4 of its atom's shortest bond.", "A label such as Cl2 counts that element's sites, in the structure's order.", "The values with spin–orbit coupling rest on a further run, with no atom moved and the spins started along c. All the others leave it out.", "In our tests on five chlorides and bromides, the gap in r²SCAN with a U was up to 1.5 eV too narrow.", "With a U, an order of the d orbitals can distort a crystal far more than it really does."], "caution": "Some of these results are doubtful; see the notes after them.", "values": {"magnetic_order": "ferromagnetic", "kind_of_order_is_decided_in_this_method": false, "net_moment_μB_per_formula_unit": 4.0, "magnetisation_T": 0.18, "site_moments_μB": {"Mn": 3.77, "Cl2": -0.04, "Cl3": 0.04, "Cl1": -0.04}, "with_spin_orbit": {"sizes_of_spin_moments_μB": {"Mn": 3.77}, "net_spin_moment_μB_per_formula_unit": 4.0}, "without_it_on_the_same_k_points": {"sizes_of_spin_moments_μB": {"Mn": 3.77}, "net_spin_moment_μB_per_formula_unit": 4.0}, "list_of_orders": [{"order": "spins opposed in half of the Mn–Mn pairs at 7.04 Å, none at 7.18 Å and half at 7.29 Å", "energy_meV_per_magnetic_atom": -0.2}, {"order": "spins opposed in half of the Mn–Mn pairs at 7.04 Å, half at 7.18 Å and none at 7.29 Å", "energy_meV_per_magnetic_atom": -0.1}, {"order": "parallel spins", "energy_meV_per_magnetic_atom": 0}, {"order": "spins opposed in all of the Mn–Mn pairs at 7.04 Å, all at 7.18 Å and none at 7.29 Å", "energy_meV_per_magnetic_atom": 0.2}]}, "structure": {"cell": {"a": 7.119, "b": 12.156, "c": 12.118, "beta": 92.53}, "sites": [["K", "4a", 0, 0, 0], ["Pb", "4e", 0, 0.3232, 0.25], ["Mn", "4e", 0, 0.667, 0.25], ["Cl", "8f", 0.1243, 0.4663, 0.8678], ["Cl", "8f", 0.1447, 0.1985, 0.8617], ["Cl", "8f", 0.2052, 0.1707, 0.3694]], "relaxed_in": "r²SCAN+U+rVV10 (U = 1.7 eV on Mn)", "starting_structure": "a calculated one from the Alexandria database"}, "ground_state": {"method": "r²SCAN+U+rVV10", "program": "dft", "energy_above_hull_meV_per_atom": 72}, "notes_on_the_results": {"notes": ["By their coarse meshes of k-points, the list's energies can be several meV off.", "The crystal's relaxation began in space group P-31c with 18 atoms in the primitive cell, and didn't keep that symmetry.", "The magnetic order is undecided, since the lowest states are too close to rank with confidence. One of them has opposed spins and no net moment, and the values are for another. The spins lie 7.0 Å or more apart and hardly couple, so they would be paramagnetic at all but the lowest temperatures.", "No state is clearly lower than this one, of those found from 15 collinear starts. The list's distances and energies, per Mn, are from rougher runs with fewer k-points, on the structure relaxed from parallel spins. With the full k-points, and relaxed only where that promised a gain, the best other state lies 0.2 meV per Mn lower. That is so slight that parallel spins are shown by convention. The gap depends on the order: in r²SCAN+U+rVV10 and on the same k-points, another state, with opposed spins and no net moment, has a gap that is 0.12 eV wider. The list leaves out further states, from +0.2 up.", "The electrons with a U may settle in several states, and this is the lowest that a search found in this cell. The orbitals with a U have less symmetry than the starting structure, and the atoms were free to follow. A run that starts from free atoms' orbitals, with high parallel spins, ends instead in a metal. That lies 3 meV per atom above the lowest state that a search of the orbitals finds, with both on a starting guess that a learned potential had relaxed and DFT hadn't."]}}